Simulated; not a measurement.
{"formula": "VRhGe", "space_group": "Pnma", "property": "magnetic ground state among collinear orders", "method": {"name": "r²SCAN", "program": "dft", "known_error": "On metals of V to Ni other than oxides and halides in our tests, it told rightly whether a magnet has a net moment or is an antiferromagnet in 82 of 96, made strong magnets' net moments 14% too large on average, and gave moments to 13 of 22 that have no magnetic order. Its competing phases and elements may have used any of our builds. Put on one zero, their energies agreed within 0.13 meV per atom in nine of ten, but about one magnetic run in fifty ended in another state."}, "notes": ["The moments are spins alone, and a site's is that within a sphere whose radius is about 0.4 of its atom's shortest bond.", "Plain r²SCAN's moments in the antiferromagnetic metals that we tested were about right where the measured ones are large, but 1 to 2 μB too high where those are about 2 μB or less. Plain r²SCAN also gives moments, small or large, to many metals that have no magnetic order.", "r²SCAN's large moments on V made several metals' volumes over 5% too large in our tests."], "caution": "Some of these results are doubtful; see the notes after them.", "values": {"magnetic_order": "antiferromagnetic", "kind_of_order_is_decided_in_this_method": true, "net_moment_μB_per_formula_unit": 0.0, "site_moments_μB": {"V": [1.93, -1.93], "Ge": [0.04, -0.04]}, "list_of_orders": [{"order": "the ground state's order (spins opposed in none of the V–V pairs at 3.10 Å, all at 3.50 Å and none at 7.17 Å)", "energy_meV_per_magnetic_atom": -100}, {"order": "spins opposed in none of the V–V pairs at 3.10 Å, half at 3.50 Å and none at 7.17 Å", "energy_meV_per_magnetic_atom": -71}, {"order": "spins opposed in none of the V–V pairs at 3.10 Å, half at 3.50 Å and all at 7.17 Å", "energy_meV_per_magnetic_atom": -71}, {"order": "spins opposed in all of the V–V pairs at 3.10 Å, none at 3.50 Å and all at 7.17 Å", "energy_meV_per_magnetic_atom": -61}, {"order": "parallel spins", "energy_meV_per_magnetic_atom": 0}]}, "structure": {"cell": {"a": 6.022, "b": 3.979, "c": 7.308}, "sites": [["V", "4c", 0.0302, 0.25, 0.1962], ["Rh", "4c", 0.1552, 0.25, 0.5583], ["Ge", "4c", 0.2501, 0.25, 0.8824]], "relaxed_in": "r²SCAN", "starting_structure": "a calculated one from the Open Quantum Materials Database"}, "ground_state": {"method": "r²SCAN", "program": "dft", "energy_above_hull_meV_per_atom": 0}, "notes_on_the_results": {"notes": ["By their coarse meshes of k-points, the list's energies can be several meV off.", "Learned potentials relaxed some other structures of this formula and put them higher, and DFT didn't calculate them, so one may still be lower.", "Spins are parallel out to 3.11 Å, and opposed in all of the V–V pairs at 3.51 Å and in none at 3.98 Å. The spins form alternating (010) layers, 2.0 Å apart.", "This is the lowest state found from 14 collinear starts. The list's distances and energies, per V, are from rougher runs with fewer k-points, on the structure relaxed from parallel spins. With the two compared states relaxed and with the full k-points, this state lies 103 meV per V below parallel spins. The list leaves out further states, from −45 up."]}}